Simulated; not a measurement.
{"formula": "Ni2TiGa", "space_group": "Fm-3m", "property": "relaxed structure and ground state", "method": {"name": "revPBE+D3", "program": "dft", "in_general": "The crystal is relaxed with density functional theory in a plane-wave PAW code, using revPBE+D3, with spin. That is revPBE, a GGA functional, with the D3(BJ) correction for dispersion forces. DFT starts from a learned potential's guess (PET-MAD or PET-OMat) where that lies near the starting structure, and from the starting structure too where the guess goes far. A few collinear magnetic orders are tried wherever a moment survives, and the relaxation keeps the starting symmetry unless such an order lowers it. All this is at 0 K, for perfectly ordered crystals, without zero-point energy, spin–orbit coupling or a Hubbard U."}, "values": {"volume_Å3_per_atom": 12.11, "density_g_per_cm3": 8.06, "formation_energy_eV_per_atom": -0.61, "band_gap_eV": 0.0, "magnetic_order": "none"}, "structure": {"cell": {"a": 5.786}, "sites": [["Ni", "8c", 0.25, 0.25, 0.25], ["Ti", "4a", 0, 0, 0], ["Ga", "4b", 0.5, 0.5, 0.5]], "relaxed_in": "revPBE+D3", "starting_structure": "a measured one from the Crystallography Open Database", "before_relaxation": {"space_group": "Fm-3m", "cell": {"a": 5.88}, "sites": [["Ni", "8c", 0.25, 0.25, 0.25], ["Ti", "4a", 0, 0, 0], ["Ga", "4b", 0.5, 0.5, 0.5]]}}, "measured": ["Measured at an unlisted temperature: a = 5.880 Å (Dopovidi Akademii Nauk Ukrains'koi RSR, page 1329, 1962; COD 1522461). The relaxed volume is 4.7% smaller."], "notes_on_the_results": {"notes": ["Relaxed Ni₂TiGa: space group Fm-3m, 4 atoms in the primitive cell, 12.11 Å³ per atom, 8.06 g/cm³", "Neighbours: Ni has 4 Ti at 2.51 Å, 4 Ga at 2.51 Å and 6 Ni at 2.89 Å. Ti has 8 Ni at 2.51 Å and 6 Ga at 2.89 Å. Ga has 8 Ni at 2.51 Å and 6 Ti at 2.89 Å.", "Formation energy: −0.610 eV per atom, from ferromagnetic fcc Ni (space group Fm-3m), ω-Ti (space group P6/mmm; revPBE+D3 puts this form 19 meV per atom lower than hcp Ti) and α-Ga (space group Cmce).", "Magnetism: no moments. No lower state came from starting with parallel or opposed spins.", "Band gap (revPBE+D3): none, so it is a metal. The density of states at the Fermi level, averaged over about 0.1 eV, is 0.87 per eV per atom."]}, "run_times": {"this_calculation": ["revPBE+D3 single point, 16 runs: from 3 s (4 atoms, 6×6×6 k-mesh, spin-polarised) to 9 s (8 atoms, 432 k-points, spin-polarised, light settings) on 4 vCPUs, summing to 88 s.", "revPBE+D3 relaxation, 2 runs (4 atoms): 4 s (9×9×9 k-mesh, 6 steps) and 7 s (16×16×16 k-mesh, 2 steps) on 4 vCPUs (AMD EPYC).", "revPBE+D3 single point with band energies (4 atoms, 1,024 k-points, bands at 145 k-points): 4 s on 4 vCPUs (Intel Xeon).", "s-dftd3, D3 dispersion energies at several volumes (4 atoms): 1 s on 4 vCPUs (Intel Xeon).", "Together these used 6.9 vCPU-minutes."]}}